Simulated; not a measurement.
{"film": "amorphous In–Zn oxide (In:Zn = 1:3)", "defect": "an oxygen vacancy", "method": "Plane-wave PAW DFT in VASP 6.6.1, with the potentials In_d, Ga_d_GW, Zn, O and H, at 450 eV, in a periodic amorphous cell of about 72 metal atoms, made self-consistent at the one k-point (¼, ¼, ¼). Each run begins with a rough one in PBEsol, which in a charged cell gives a BRMIX warning, as it starts from neutral atoms. Every run is a single point at a structure that r²SCAN relaxed in our DFT code, in a cell that a learned potential had quenched. A defect's structure is a minimum from a search about one site. It needn't be the lowest there, nor its charge the stable one. The cell has one defect for about 100 O, and a uniform background cancels any charge. Its O are matched to the perfect film's by the least movement, which also names any vacant site, and a distance from the defect is from the nearest of that site and its H. r²SCAN and LAK are meta-GGAs, and HSE06 is a screened hybrid. A quadrupole coupling, as NMR sees it, is C_Q = eQV_zz/h, where V_zz is the largest principal value in size of the electric field gradient at the nucleus, with the atoms at rest and no spin. η is that tensor's asymmetry, from 0 to 1, and near 1 the sign of C_Q means little. Q is 2.85783 for ²H, −25.58 for ¹⁷O, 772 for ¹¹⁵In, 107 for ⁷¹Ga and 122 for ⁶⁷Zn, in mb (Pyykkö, Mol. Phys. 116, 1328, 2018), the last good to 8%. The cores are frozen, so their polarisation is left out. The atoms described are any H, any hydroxyl's O, the nearest metal to any H on metal and, where electrons are trapped, the nearby metal or pair of metals whose spheres gain most s electrons in r²SCAN. Beside an H, those must also match the metals that hold the electrons in our DFT code. If that leaves no O or no metal, the most changed one is added, which is that within 4 Å whose 1s level the defect moves most, up or down. In, Ga and Zn count as bonded to O within 2.65, 2.35 and 2.5 Å, and to H within 2.45, 2.2 and 2.25, and H to O within 1.3.", "film's_making": "The film is modelled by 7 cubic, periodic and stoichiometric cells of 153 atoms, with no surface and no hydrogen of their own. A learned potential cooled each from a melt, at 30 K/ps from 1,900 to 700 K, at no pressure. Most compositions were cooled more slowly, but those like this one then tend to crystallise. 3 more of this film's cells were dropped for beginning to crystallise. r²SCAN relaxed the cells to zero pressure, though a cube keeps a shear stress of about 1 GPa, and aged them: it put a vacancy (neutral, and +2) or a proton at each O, or a hydride beside each metal atom, relaxed, undid that and relaxed again, and kept any form that was over 0.04 eV lower with no O–O or metal–metal bond. A wider search can still find lower ones. A sputtered or ALD film isn't made so, and its structure may differ.", "known_errors": "Against PySCF's r²SCAN with all electrons in 11 small molecules, the gradients at In, Ga and Zn were on average 10 to 12% too small with the usual potentials, and 2 to 4% with semicore ones, which free the next s and p shells. With either they were about 4% too small at O, and 3% too large at H. In four cells of amorphous InGaZnO₄, semicore potentials raised In's by 10%, Ga's by 9% and Zn's by 4%. No value here is corrected for that. In five defects' cells with the usual potentials, a cutoff of 600 eV or four k-points moved an element's in r²SCAN by under 1% on average. No larger cell was tried, and no second code has repeated a film.", "lab_check": "Against seven measured couplings of Zn, Ga and O in crystalline oxides and hydroxides, r²SCAN's median miss was 20%, which misses our bar of 15%, LAK's 20% and HSE06's 18%. r²SCAN's were 20 to 26% too small at three Ga, 43% at the one Zn, and up to 17% too large at three O. With semicore potentials, which we tried afterwards, its median miss was 18%. We found none at In or H, or in a film.", "series": "Quadrupole couplings: oxygen vacancies in amorphous In–Zn oxide (In:Zn = 1:3)", "cell": {"name": "cell 4, site 77", "atoms_with_no_defect": "In18 Zn54 O81", "side_Å": 12.36, "film's_density_g/cm³": 6.03}, "charge": "0", "metals_about_the_vacant_site_in_the_perfect_film": "InZn3", "atoms_within_4_Å_of_the_defect_or_described_below,_by_their_numbers_in_this_cell,_xyz_in_Å": "the vacant site: 0.00 0.00 0.00; Zn 47: -0.76 -1.06 1.12; In 12: 0.72 1.24 1.23; Zn 24: 1.44 -1.02 -1.07; Zn 20: -1.58 0.33 -1.77; O 129: -0.61 2.05 -1.81; O 135: 2.21 0.70 -1.62; O 84: 0.79 -1.62 2.17; O 96: 0.46 -2.73 -0.64; O 116: -2.17 0.08 1.97; O 90: 2.86 0.56 1.32; Zn 50: 1.32 2.42 -1.67; O 124: -2.33 -1.46 -1.69; O 80: -1.22 2.70 1.45; O 102: 1.55 2.97 0.33; O 126: -3.16 1.14 -0.86; O 112: -2.15 -2.53 1.09; Zn 68: -2.93 1.62 1.06; Zn 29: -0.79 3.42 -0.32; O 74: 1.07 -1.39 -3.13; O 121: 2.96 -2.06 -0.26; In 7: -1.57 -3.24 -0.81; O 140: 0.60 1.24 3.49; In 17: 2.93 -1.52 1.83; Zn 64: 3.53 1.35 -0.36", "about_this_form": ["In r²SCAN this form's highest filled level lies over the conduction edge or within 0.3 eV of it, so in a larger cell the band may take its electrons."], "nuclei": [{"nucleus": "¹⁷O of atom 135", "is": "the most changed O within 4 Å", "neighbours_(and_how_many_O_each_metal_has)": "Zn at 1.93 Å (4 O), Zn at 1.94 Å (4 O), Zn at 1.97 Å (4 O), Zn at 1.97 Å (4 O)", "from_the_defect_Å": 2.82, "in_the_perfect_film": "Zn at 1.91 Å (4 O), Zn at 1.91 Å (4 O), Zn at 1.94 Å (4 O), Zn at 2.05 Å (5 O)", "moved_from_there_Å": 0.12, "in_the_perfect_film_in_r²SCAN": {"C_Q_MHz": 2.7, "η": 0.9}, "C_Q_MHz": {"r²SCAN": -2.54, "LAK": -2.48, "HSE06": -2.6}, "η": {"r²SCAN": 0.92, "LAK": 0.88, "HSE06": 0.97}}, {"nucleus": "¹¹⁵In of atom 12", "is": "a metal with a share of the trapped electrons", "neighbours": "O at 2.11, 2.24, 2.26 and 2.44 Å; nearest metal Zn at 2.74 Å", "from_the_defect_Å": 1.89, "in_the_perfect_film": "O at 2.08, 2.12, 2.15, 2.19 and 2.27 Å; nearest metal Zn at 3.07 Å", "moved_from_there_Å": 0.23, "s_electrons_gained_in_r²SCAN": 0.15, "in_the_perfect_film_in_r²SCAN": {"C_Q_MHz": -78, "η": 0.27}, "C_Q_MHz": {"r²SCAN": -225, "LAK": -235, "HSE06": -243}, "η": {"r²SCAN": 0.21, "LAK": 0.18, "HSE06": 0.2}}], "other_atoms_within_4_Å": {"columns": "the atom (and its neighbours), its distance from the defect in Å, C_Q in MHz in the perfect film in r²SCAN, the same here in r²SCAN, LAK and HSE06, and η here in r²SCAN", "rows": ["Zn 47 (3 O, was 4 O) 1.72 22.1 21.9 22.3 22.6 0.56", "Zn 24 (4 O, was 5 O) 2.07 13.3 25.0 25.1 25.0 0.90", "Zn 20 (4 O) 2.40 26.1 -25.9 -26.3 -27.3 0.94", "O 129 (Zn4) 2.80 -3.68 -3.75 -3.62 -3.89 0.36", "O 84 (In2Zn2) 2.83 -2.03 -1.74 -1.64 -1.76 0.74", "O 96 (InZn3) 2.84 -2.47 2.44 2.32 2.46 0.15", "O 116 (InZn3) 2.93 2.41 1.90 1.76 2.04 0.86", "O 90 (In2Zn2) 3.20 1.55 1.48 1.36 1.50 0.55", "Zn 50 (4 O) 3.22 24.1 -20.9 -21.1 -21.5 0.88", "O 124 (InZn3) 3.23 1.36 1.63 1.62 1.62 0.95", "O 80 (InZn3) 3.30 2.02 -2.44 -2.37 -2.49 0.39", "O 102 (In2Zn2, was In2Zn) 3.36 4.23 4.10 3.93 4.25 0.96", "O 126 (InZn3) 3.47 -2.43 -2.62 -2.48 -2.81 0.66", "O 112 (InZn3) 3.50 3.16 3.46 3.27 3.60 0.37", "Zn 68 (4 O) 3.51 18.1 18.3 18.7 18.4 0.90", "Zn 29 (5 O, was 4 O) 3.52 23.1 22.1 22.8 22.8 0.32", "O 74 (Zn4) 3.58 4.00 3.88 3.58 4.09 0.03", "O 121 (In2Zn2) 3.61 -1.54 -1.59 -1.49 -1.70 0.56", "In 7 (5 O) 3.69 131 173 171 183 0.30", "O 140 (In3Zn) 3.75 2.50 -2.01 -1.89 -2.05 0.93", "In 17 (6 O) 3.77 135 -118 -116 -124 0.88", "Zn 64 (4 O) 3.80 -16.4 14.1 14.4 14.6 0.94"]}, "run_times": ["r²SCAN ground state, with core levels and field gradients, in VASP, 2 runs (152 to 153 atoms): 337 to 417 s each on 16 vCPUs (AMD EPYC).", "LAK ground state, with core levels and field gradients, in VASP (152 atoms): 659 s on 16 vCPUs (AMD EPYC).", "HSE06 ground state, with core levels and field gradients, in VASP (152 atoms): 1,748 s on 16 vCPUs (Intel Xeon)."]}